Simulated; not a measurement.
{"series": "Guests put into the same voids of amorphous Ni₆₀Nb₄₀, in which only the guest changes", "guest": "Sb", "host": "amorphous Ni₆₀Nb₄₀", "what": "One extra Sb atom, put in turn into each cell's roomiest void and the roomiest that lies 4.5 Å or more from that, and the lowest way that was found out of the place in which it comes to rest. That can be the site of a host atom, which it has pushed away. These are single hops, often uphill or with neighbours moving too, and not a path across the film.", "method": "Plane-wave PAW DFT in our DFT code, in neutral cells at the host's own lattice, with a Gaussian smearing of 0.1 eV and no vibrational terms. r²SCAN relaxed the atoms to about 0.025 eV/Å, and ran climbing-image elastic bands to 0.06, at the one k-point (¼, ¼, ¼) and without the program's default test that a top has only one unstable direction. Its energies are single points with a search for lower electronic states, on a shifted 2×2×2 mesh, with a smooth cutoff centred on 510 eV, and are extrapolated to no smearing. PBEsol and RPBE have the same structures, scaled to the host's volume in that functional, with no relaxation or search of their own, so a very low barrier can come out negative. They start from r²SCAN's state, or for a foreign guest from V to Ni afresh, with a moment on it.", "search": "The learned potential PET-MAD-S 1.6 let the guest fall, up to six times, to any lower state that it found within 2 Å or behind a barrier under 0.3 eV. It then pulled it in up to 16 directions until it rested in a well 2 Å or more away, and relaxed up to six of those paths. r²SCAN ran up to four of the lowest. From r²SCAN's start, another learned potential then made bands to up to 32 points around the guest, and r²SCAN ran up to three of the lowest. Where r²SCAN met a lower start, both searches proposed again from there, for up to six rounds in all. r²SCAN's lowest band from the last start that moves the guest 1.8 Å or more is given, with any that ends in a well preferred. In 1 of the voids a like guest's result pointed to a much lower path or site, so its path, or its whole structure with this guest in its place, was tried too, with more rounds from any lower start. ", "definitions": "The solution energy is the cell's with the guest, less the host's and that of an atom of the guest's element. Where the host relaxed to a lower state once the guest was taken out, that state is the reference (host_settled_by_eV). The barrier is the path's top over its start, and the top over the element is the sum of those two. Any settling of the glass along the path counts in its top and end. An element's reference is its crystal, relaxed in each functional: rhombohedral Sb. A rate is (kT/h) exp(−barrier/kT), with that prefactor assumed, for a guest that is already at the start. It ignores the hop back, and so is no rate of diffusion. Neighbours lie within 0.45 Å of the sum of the two covalent radii. Charges and volumes are Bader's, and are null where the program warned of unstable basins at or beside the guest, and for Be, whose charges proved erratic. Moments are Hirshfeld's, and in a host that is otherwise no magnet a small one on the cell alone may be an artefact. atoms_near lists those within 3.6 Å of the guest, by their x, y and z from it in Å. band is at the one k-point, and gives each image's distance of the guest from its start in Å, and its energy in eV. Of the other bands, an unfinished one was usually stopped as too high, so its top is no saddle, and one to no well ends under 0.05 eV below its top. band's_warnings are the program's own codes. estimated_change_at_a_relaxed_volume_eV comes from the pressures and the bulk modulus, and isn't included in any value.", "lab_check": "This missed its check. In 16 scored cases in glasses of metals alone, the main method's mean barrier was on average 48% from the measured activation energy of diffusion (Hahn et al., 1987; Dörner and Mehrer, 1991; Sharma et al., 1994; Faupel et al., 2003; Rigoni et al., 2024), and too low in all, where our mark was 20%. So these single hops' barriers and rates shouldn't be taken for those of long-range diffusion. Changes between guests in one glass were off by a mean of 0.18 eV, or 65% of their measured size, and 8 of the 8 over 0.3 eV had the right sign. Ag's mean barrier in CuZr was 32% over a doubtful measurement that we had set aside beforehand. No solution energy was checked.", "known_errors": "Sites differ, so in nitrides and carbides a case's mean solution energy has a standard error of about 0.24 eV (34% of its typical size), and its mean barrier one of 0.23 eV (18%). In other hosts those are 0.16 eV (26%) and 0.18 eV (16%). A missed path leaves a barrier too high, and a missed site leaves a solution energy too high and usually its barrier too low. A settling of the glass that no run exposed counts as binding, and leaves a solution energy too low. The later rounds of the search lowered the first round's top by over 0.1 eV in 161 of 791 voids. In 5% of hops the motion across the top is chiefly the host's, so the barrier of the guest's own step may differ. In 15 cases, a search twice as hard from another seed moved 90 solution energies by a mean of 0.24 eV (31% of their mean size): 22 down and 14 up by over 0.1 eV, and at worst by 2.0. It moved 88 barriers by a mean of 0.29 eV (22% of their mean size): 22 down and 24 up by over 0.1 eV, and at worst by 2.5. It moved those 15 cases' mean barriers by a mean of 0.16 eV (12% of their mean size). Going from the one k-point to the mesh moved 1309 barriers of voids and vacancies by a mean of 0.05 eV (5% of their mean size), and a 3×3×3 mesh then moved 16 voids' barriers by a mean of 0.02 eV (1% of their mean size). VASP's r²SCAN, on the same structures, differed from 23 barriers by a mean of 0.005 eV (0.5% of their mean size). The test of a top's order left 13 voids' barriers unchanged, 12 of them in metallic glasses. Three more, in trial cells of nitrides, gave no comparison, as the repeat found a lower start. No larger cell was tried.", "the_host": {"cells": "3 periodic cells with no surface, chosen from four or five for a low energy and no strong Bragg peak, though so small a cell can be partly ordered or demixed. Learned potentials quenched them from the melt (NEP89, under 1 GPa, at about 1, 2 and 6 K/ps). The learned PET-MAD-S 1.6 annealed each briefly and kept whichever of 580 or more local disturbances, swaps of unlike atoms among them, lowered it, and r²SCAN relaxed it to about zero stress. Such a glass can still settle further, and a deposited film can be more porous, less pure or crystalline.", "atoms_in_a_cell": {"Nb": 40, "Ni": 60}, "in_r²SCAN_without_spin": {"density_g_cm3": 8.9, "one_cell's_rough_bulk_modulus_GPa": 210, "states_at_the_Fermi_level_per_eV_and_atom": 0.9, "mean_Bader_charges_e": {"Nb": 0.94, "Ni": -0.62}}}, "over_the_voids": {"solution_energy_eV": {"count": 6, "mean": {"PBEsol": 0.38, "RPBE": 0.48}, "r²SCAN's_range": [1.19], "r²SCAN's_standard_error": 0.24, "methods'_agreement_beyond_0.05_eV": {"on_each_member's_sign": {"agree": 5, "disagree": 1}, "on_each_pair's_order": {"agree": 15, "disagree": 0}}}, "barrier_eV": {"count": 6, "mean": {"r²SCAN": 1.5, "PBEsol": 1.51, "RPBE": 1.4}, "r²SCAN's_standard_error": 0.2, "methods'_agreement_beyond_0.05_eV": {"on_each_member's_sign": {"agree": 6, "disagree": 0}, "on_each_pair's_order": {"agree": 14, "disagree": 0, "too_close_to_tell": 1}}}, "top_over_the_element_eV": {"count": 6, "mean": {"r²SCAN": 1.94, "PBEsol": 1.9, "RPBE": 1.87}, "r²SCAN's_standard_error": 0.27, "methods'_agreement_beyond_0.05_eV": {"on_each_member's_sign": {"agree": 6, "disagree": 0}, "on_each_pair's_order": {"agree": 13, "disagree": 0}}}}, "voids": [{"cell": 1, "took_the_site_of_a_host_atom": "Ni", "barrier_eV": {"RPBE": 1.62}, "top_over_the_element_eV": {"PBEsol": 2.55, "RPBE": 2.37}, "end_over_start_eV": {"PBEsol": 1.11, "RPBE": 0.95}, "log10_of_the_hop's_rate_per_s": {"100 °C": {"r²SCAN": -12.1, "PBEsol": -12.3, "RPBE": -8.9, "spread": 3.4}, "400 °C": {"r²SCAN": -0.7, "PBEsol": -0.8, "RPBE": 1.0, "spread": 1.8}}, "in_r²SCAN": {"start's_distance_from_the_void_Å": 1.4, "at_the_start": {"neighbours": {"Nb": {"count": 8, "shortest_Å": 2.76, "mean_Å": 2.94}, "Ni": {"count": 4, "shortest_Å": 2.55, "mean_Å": 2.62}}, "charge_e": -0.57, "volume_Å³": 20.3, "moment_μB": 0.0, "atoms_near": "Ni 0.15 -2.37 -0.93; Ni 2.28 0.47 1.21; Ni 1.39 1.08 -1.98; Ni -1.54 -0.24 2.16; Nb 1.07 2.54 -0.03; Nb -2.49 -1.20 -0.44; Nb -2.04 1.91 0.83; Nb 2.62 -1.16 -0.52; Nb -1.04 -0.72 -2.65; Nb 0.49 1.07 2.72; Nb -0.63 -2.50 1.57; Nb -1.27 2.18 -1.95; Ni 1.78 -1.67 2.26"}, "host_atoms_displaced_over_1_Å_at_the_start": {"Nb": 1, "Ni": 5}, "rise_in_the_cell's_pressure_on_insertion_GPa": 3.42, "estimated_change_at_a_relaxed_volume_eV": {"solution_energy": -0.23, "barrier": -0.11}, "at_the_top": {"neighbours": {"Nb": {"count": 6, "shortest_Å": 2.7, "mean_Å": 2.97}, "Ni": {"count": 6, "shortest_Å": 2.35, "mean_Å": 2.64}}, "charge_e": -0.31, "volume_Å³": 18.9, "moment_μB": 0.0, "atoms_near": "Ni -1.41 0.91 -1.64; Ni 1.30 -1.34 1.62; Ni -0.49 -1.89 -1.60; Ni -2.06 0.21 1.59; Nb 0.07 1.61 2.16; Nb 2.30 -0.81 -1.19; Nb -1.34 -2.21 1.08; Nb 0.26 2.82 -0.68; Ni 2.45 1.52 -0.48; Ni 0.80 1.32 -2.56; Nb -2.96 -0.84 -0.99; Ni -0.50 -0.90 3.08; Nb -2.54 2.29 0.24; Ni 2.43 0.99 2.46"}, "moving_most_across_the_top": "Ni, 2.3 Å from the guest", "at_the_end": {"neighbours": {"Nb": {"count": 4, "shortest_Å": 2.69, "mean_Å": 2.79}, "Ni": {"count": 6, "shortest_Å": 2.36, "mean_Å": 2.56}}, "charge_e": -0.24, "volume_Å³": 18.7, "moment_μB": 0.0}, "jump_Å": 2.42, "neighbours_left_behind": 7, "other_atoms_that_moved_over_1_Å": ["Ni 2.8", "Ni 2.7", "Ni 2.3", "Nb 1.0"], "band": [[0.0, 0.0], [0.1, 0.4], [0.5, 0.82], [0.7, 1.23], [0.7, 1.67], [0.7, 1.72], [0.9, 1.89], [1.3, 1.69], [1.8, 1.37], [2.2, 1.42], [2.4, 1.2]], "other_bands'_tops_eV": ["2.61", "2.80 (unfinished)", "2.80 (unfinished)", "2.93 (unfinished)"], "moved_with_spin": false, "rise_in_the_cell's_pressure_from_start_to_top_GPa": 0.74}}, {"cell": 1, "solution_energy_eV": {"r²SCAN": -0.02, "PBEsol": -0.05, "RPBE": 0.18}, "barrier_eV": {"r²SCAN": 1.46, "PBEsol": 1.51, "RPBE": 1.37}, "top_over_the_element_eV": {"r²SCAN": 1.44, "PBEsol": 1.46, "RPBE": 1.55}, "end_over_start_eV": {"r²SCAN": 0.62, "PBEsol": 0.54, "RPBE": 0.42}, "log10_of_the_hop's_rate_per_s": {"100 °C": {"r²SCAN": -6.9, "PBEsol": -7.6, "RPBE": -5.7, "spread": 1.9}, "400 °C": {"r²SCAN": 2.2, "PBEsol": 1.8, "RPBE": 2.9, "spread": 1.1}}, "in_r²SCAN": {"start's_distance_from_the_void_Å": 0.5, "at_the_start": {"neighbours": {"Nb": {"count": 6, "shortest_Å": 2.82, "mean_Å": 3.05}, "Ni": {"count": 6, "shortest_Å": 2.35, "mean_Å": 2.44}}, "charge_e": -0.18, "volume_Å³": 17.7, "moment_μB": 0.0}, "host_atoms_displaced_over_1_Å_at_the_start": {}, "rise_in_the_cell's_pressure_on_insertion_GPa": 3.21, "estimated_change_at_a_relaxed_volume_eV": {"solution_energy": -0.2, "barrier": -0.08}, "at_the_top": {"neighbours": {"Nb": {"count": 5, "shortest_Å": 2.89, "mean_Å": 3.02}, "Ni": {"count": 7, "shortest_Å": 2.37, "mean_Å": 2.53}}, "charge_e": -0.07, "volume_Å³": 18.0, "moment_μB": 0.0}, "moving_most_across_the_top": "Ni, 2.4 Å from the guest", "at_the_end": {"neighbours": {"Nb": {"count": 6, "shortest_Å": 2.79, "mean_Å": 2.99}, "Ni": {"count": 6, "shortest_Å": 2.45, "mean_Å": 2.64}}, "charge_e": -0.23, "volume_Å³": 19.3, "moment_μB": 0.0}, "jump_Å": 2.05, "neighbours_left_behind": 6, "other_atoms_that_moved_over_1_Å": ["Ni 2.6"], "band": [[0.0, 0.0], [0.1, 0.14], [0.2, 0.52], [0.2, 1.16], [0.3, 1.45], [0.6, 1.44], [0.8, 1.39], [1.4, 1.03], [1.9, 0.63], [2.0, 0.5]], "other_bands'_tops_eV": ["1.45", "1.71 (unfinished)", "1.73 (unfinished)", "1.93 (unfinished)", "2.10 (unfinished)"], "moved_with_spin": false, "rise_in_the_cell's_pressure_from_start_to_top_GPa": 0.58}}, {"cell": 2, "took_the_site_of_a_host_atom": "Nb", "solution_energy_eV": {"r²SCAN": 0.94, "PBEsol": 0.83, "RPBE": 0.84}, "barrier_eV": {"r²SCAN": 1.46, "PBEsol": 1.51, "RPBE": 1.43}, "top_over_the_element_eV": {"r²SCAN": 2.41, "PBEsol": 2.34, "RPBE": 2.27}, "end_over_start_eV": {"r²SCAN": 0.61, "PBEsol": 0.61, "RPBE": 0.59}, "log10_of_the_hop's_rate_per_s": {"100 °C": {"r²SCAN": -6.9, "PBEsol": -7.6, "RPBE": -6.4, "spread": 1.2}, "400 °C": {"r²SCAN": 2.2, "PBEsol": 1.8, "RPBE": 2.5, "spread": 0.7}}, "in_r²SCAN": {"start's_distance_from_the_void_Å": 1.4, "at_the_start": {"neighbours": {"Nb": {"count": 6, "shortest_Å": 2.72, "mean_Å": 2.81}, "Ni": {"count": 6, "shortest_Å": 2.52, "mean_Å": 2.74}}, "charge_e": -0.59, "volume_Å³": 19.7, "moment_μB": 0.0, "atoms_near": "Ni -1.81 -0.66 -1.62; Ni -2.04 -1.29 0.83; Ni 2.38 -0.25 -1.14; Nb 2.20 0.52 1.52; Nb -2.24 1.64 -0.02; Nb 0.13 -2.71 -0.60; Ni -0.05 2.41 1.42; Nb 1.14 2.37 -0.97; Nb -0.04 -1.52 2.44; Nb 0.37 -0.10 -2.88; Ni -1.44 0.56 2.51; Ni 2.18 -1.81 0.82; Ni -1.32 1.66 -2.57"}, "host_atoms_displaced_over_1_Å_at_the_start": {"Nb": 1, "Ni": 1}, "rise_in_the_cell's_pressure_on_insertion_GPa": 3.36, "estimated_change_at_a_relaxed_volume_eV": {"solution_energy": -0.23, "barrier": -0.09}, "at_the_top": {"neighbours": {"Nb": {"count": 6, "shortest_Å": 2.68, "mean_Å": 2.96}, "Ni": {"count": 5, "shortest_Å": 2.37, "mean_Å": 2.6}}, "charge_e": -0.29, "volume_Å³": 19.6, "moment_μB": 0.0, "atoms_near": "Ni -1.94 0.05 1.36; Ni -1.53 0.86 -1.61; Ni 2.41 -0.43 0.69; Ni -2.14 -1.44 -0.70; Nb 1.47 -1.52 -1.64; Nb 1.45 2.05 1.03; Nb 0.81 -0.08 2.87; Ni -0.68 -0.98 -2.79; Nb -1.16 -2.38 1.62; Nb 0.79 1.36 -2.73; Nb -1.61 2.71 0.16; Ni 2.78 1.07 -1.12; Ni 1.33 -2.36 1.88; Ni -0.87 1.93 2.69; Ni -0.56 -3.23 -1.48"}, "moving_most_across_the_top": "Ni, 6.1 Å from the guest", "at_the_end": {"neighbours": {"Nb": {"count": 5, "shortest_Å": 2.61, "mean_Å": 2.95}, "Ni": {"count": 7, "shortest_Å": 2.43, "mean_Å": 2.62}}, "charge_e": -0.2, "volume_Å³": 18.2, "moment_μB": 0.0}, "jump_Å": 2.53, "neighbours_left_behind": 6, "other_atoms_that_moved_over_1_Å": ["Nb 2.0", "Nb 1.9", "Ni 1.8", "Ni 1.6", "Ni 1.4", "Ni 1.2", "Ni 1.1"], "band": [[0.0, 0.0], [0.1, 0.22], [0.2, 0.3], [0.4, 0.58], [0.6, 1.04], [1.0, 1.33], [1.2, 1.33], [1.5, 1.34], [1.8, 1.18], [2.2, 0.79], [2.5, 0.58]], "other_bands'_tops_eV": ["1.43", "1.55 (unfinished)", "1.93 (unfinished)", "2.18 (unfinished)", "2.63 (unfinished)"], "moved_with_spin": false, "rise_in_the_cell's_pressure_from_start_to_top_GPa": 0.63}}, {"cell": 2, "took_the_site_of_a_host_atom": "Ni", "solution_energy_eV": {"r²SCAN": 1.19, "PBEsol": 1.13, "RPBE": 1.11}, "barrier_eV": {"r²SCAN": 1.29, "PBEsol": 1.26, "RPBE": 1.25}, "top_over_the_element_eV": {"r²SCAN": 2.48, "PBEsol": 2.39, "RPBE": 2.35}, "end_over_start_eV": {"r²SCAN": -0.37, "PBEsol": -0.38, "RPBE": -0.3}, "log10_of_the_hop's_rate_per_s": {"100 °C": {"r²SCAN": -4.5, "PBEsol": -4.1, "RPBE": -3.9, "spread": 0.6}, "400 °C": {"r²SCAN": 3.5, "PBEsol": 3.7, "RPBE": 3.8, "spread": 0.3}}, "in_r²SCAN": {"start's_distance_from_the_void_Å": 2.9, "at_the_start": {"neighbours": {"Nb": {"count": 6, "shortest_Å": 2.77, "mean_Å": 2.92}, "Ni": {"count": 7, "shortest_Å": 2.44, "mean_Å": 2.63}}, "charge_e": -0.34, "volume_Å³": 18.4, "moment_μB": 0.0, "atoms_near": "Ni -0.07 2.22 -1.02; Ni -0.93 -1.89 -1.36; Ni 0.65 -0.40 2.40; Ni 1.96 0.92 -1.34; Ni 1.45 -1.47 -1.79; Ni -2.66 -0.20 -0.65; Nb 0.61 -2.61 0.68; Nb -2.00 -0.96 1.75; Nb 1.48 1.93 1.45; Nb -0.75 0.53 -2.70; Ni -1.02 1.50 2.30; Nb -2.12 2.18 0.11; Nb 3.04 -0.44 0.79"}, "host_atoms_displaced_over_1_Å_at_the_start": {"Ni": 2}, "rise_in_the_cell's_pressure_on_insertion_GPa": 3.57, "estimated_change_at_a_relaxed_volume_eV": {"solution_energy": -0.26, "barrier": -0.04}, "at_the_top": {"neighbours": {"Nb": {"count": 5, "shortest_Å": 2.72, "mean_Å": 3.08}, "Ni": {"count": 6, "shortest_Å": 2.4, "mean_Å": 2.57}}, "charge_e": -0.09, "volume_Å³": 19.1, "moment_μB": 0.0}, "moving_most_across_the_top": "the guest", "at_the_end": {"neighbours": {"Nb": {"count": 6, "shortest_Å": 2.79, "mean_Å": 2.94}, "Ni": {"count": 5, "shortest_Å": 2.44, "mean_Å": 2.55}}, "charge_e": -0.36, "volume_Å³": 19.4, "moment_μB": 0.0}, "jump_Å": 2.9, "neighbours_left_behind": 7, "other_atoms_that_moved_over_1_Å": ["Ni 2.5", "Ni 2.4", "Ni 2.1", "Ni 1.9"], "band": [[0.0, 0.0], [0.2, 0.48], [0.4, 0.46], [0.5, 0.28], [0.9, 0.72], [1.7, 1.25], [2.3, 0.77], [2.6, 1.05], [2.7, 0.96], [2.8, -0.25], [2.9, -0.43]], "other_bands'_tops_eV": ["1.69", "1.65 (unfinished)", "1.69 (unfinished)", "1.93 (unfinished)", "2.14 (unfinished)"], "moved_with_spin": false, "rise_in_the_cell's_pressure_from_start_to_top_GPa": 0.28}}, {"cell": 3, "took_the_site_of_a_host_atom": "Ni", "barrier_eV": {"PBEsol": 0.71, "RPBE": 0.62}, "log10_of_the_hop's_rate_per_s": {"100 °C": {"r²SCAN": 2.8, "PBEsol": 3.3, "RPBE": 4.5, "spread": 1.7}, "400 °C": {"r²SCAN": 7.5, "PBEsol": 7.8, "RPBE": 8.5, "spread": 1.0}}, "in_r²SCAN": {"start's_distance_from_the_void_Å": 2.3, "at_the_start": {"neighbours": {"Nb": {"count": 4, "shortest_Å": 2.72, "mean_Å": 2.92}, "Ni": {"count": 7, "shortest_Å": 2.37, "mean_Å": 2.55}}, "charge_e": -0.19, "volume_Å³": 18.3, "moment_μB": 0.0}, "host_atoms_displaced_over_1_Å_at_the_start": {"Ni": 1}, "rise_in_the_cell's_pressure_on_insertion_GPa": 3.31, "estimated_change_at_a_relaxed_volume_eV": {"solution_energy": -0.22, "barrier": -0.01}, "at_the_top": {"neighbours": {"Nb": {"count": 5, "shortest_Å": 2.75, "mean_Å": 3.02}, "Ni": {"count": 6, "shortest_Å": 2.4, "mean_Å": 2.56}}, "charge_e": -0.2, "volume_Å³": 19.6, "moment_μB": 0.0}, "moving_most_across_the_top": "Ni, 2.6 Å from the guest", "at_the_end": {"neighbours": {"Nb": {"count": 7, "shortest_Å": 2.79, "mean_Å": 2.96}, "Ni": {"count": 4, "shortest_Å": 2.44, "mean_Å": 2.52}}, "charge_e": -0.52, "volume_Å³": 20.6, "moment_μB": 0.0}, "jump_Å": 2.09, "neighbours_left_behind": 5, "other_atoms_that_moved_over_1_Å": ["Ni 2.1", "Nb 1.4", "Ni 1.2", "Ni 1.1"], "band": [[0.0, 0.0], [0.1, 0.04], [0.2, 0.25], [0.6], [1.1, 0.6], [1.7, 0.51], [2.1, 0.29]], "other_bands'_tops_eV": ["0.77", "1.22 (unfinished)", "1.23 (unfinished)", "1.82 (unfinished)"], "moved_with_spin": false, "rise_in_the_cell's_pressure_from_start_to_top_GPa": 0.09}}, {"cell": 3, "took_the_site_of_a_host_atom": "Ni", "doubts": ["Some of these results are doubtful; see the notes after them."], "solution_energy_eV": {"PBEsol": -0.4, "RPBE": -0.28}, "end_over_start_eV": {"PBEsol": 2.05, "RPBE": 1.95}, "log10_of_the_hop's_rate_per_s": {"100 °C": {"r²SCAN": -16.9, "PBEsol": -16.8, "RPBE": -15.6, "spread": 1.3}, "400 °C": {"r²SCAN": -3.4, "PBEsol": -3.3, "RPBE": -2.6, "spread": 0.8}}, "in_r²SCAN": {"start's_distance_from_the_void_Å": 1.7, "at_the_start": {"neighbours": {"Nb": {"count": 7, "shortest_Å": 2.77, "mean_Å": 2.85}, "Ni": {"count": 4, "shortest_Å": 2.57, "mean_Å": 2.78}}, "charge_e": -0.65, "volume_Å³": 21.0, "moment_μB": 0.0, "atoms_near": "Ni 1.10 0.13 -2.32; Ni 2.61 0.47 -0.39; Nb -1.98 1.73 0.88; Nb -0.22 -1.89 2.04; Nb 1.80 -2.07 -0.61; Ni -0.16 0.51 2.81; Nb 0.74 2.55 -1.08; Nb -0.73 -1.92 -2.06; Nb -1.43 1.12 -2.27; Nb 1.44 2.07 1.48; Ni 2.01 -0.43 2.22; Ni -2.38 -0.43 2.12; Ni -2.19 -2.33 0.48; Ni -3.03 -0.84 -1.21"}, "host_atoms_displaced_over_1_Å_at_the_start": {"Ni": 2}, "rise_in_the_cell's_pressure_on_insertion_GPa": 3.25, "estimated_change_at_a_relaxed_volume_eV": {"solution_energy": -0.22, "barrier": -0.13}, "at_the_top": {"neighbours": {"Nb": {"count": 5, "shortest_Å": 2.84, "mean_Å": 2.95}, "Ni": {"count": 6, "shortest_Å": 2.46, "mean_Å": 2.64}}, "charge_e": -0.36, "volume_Å³": 21.2, "moment_μB": 0.0, "atoms_near": "Ni 0.39 -2.09 1.23; Ni 1.88 1.60 -0.56; Ni -2.39 0.71 0.51; Ni -1.97 -1.77 -0.04; Ni -1.44 -0.79 2.16; Nb -0.64 2.71 -0.57; Nb -1.81 0.06 -2.24; Nb 2.62 -0.45 1.16; Ni 0.56 1.24 -2.64; Nb 2.27 -0.81 -1.75; Nb -0.31 -2.68 -1.67; Ni 0.38 -1.06 -3.33; Nb 0.61 -0.28 3.53"}, "moving_most_across_the_top": "Ni, 7.1 Å from the guest", "at_the_end": {"neighbours": {"Nb": {"count": 5, "shortest_Å": 2.86, "mean_Å": 3.0}, "Ni": {"count": 6, "shortest_Å": 2.48, "mean_Å": 2.64}}, "charge_e": -0.35, "volume_Å³": 21.3, "moment_μB": 0.0}, "jump_Å": 2.22, "neighbours_left_behind": 7, "other_atoms_that_moved_over_1_Å": ["Nb 2.6", "Ni 2.6"], "band": [[0.0, 0.0], [0.1, 0.16], [0.6, 0.73], [0.8, 1.49], [1.1, 1.89], [1.8, 1.95], [2.2, 1.93], [2.4, 2.07], [2.4, 2.18], [2.4, 2.05], [2.2, 1.99]], "other_bands'_tops_eV": ["3.14", "3.28 (unfinished)", "3.32 (unfinished)", "3.42 (unfinished)", "3.75 (unfinished)", "3.76 (unfinished)"], "moved_with_spin": false, "rise_in_the_cell's_pressure_from_start_to_top_GPa": 0.89}, "notes_on_the_results": {"doubts": ["The motion across the top is chiefly that of other atoms, so the barrier of the hopping atom's own step may differ."]}}], "run_times": ["a search for paths on the learned potential PET-MAD-S 1.6 (101 atoms): 4,393 s on 16 vCPUs (Intel Xeon).", "r²SCAN relaxations and elastic bands in our DFT code, for a guest in a void, 14 runs (101 atoms): 36 to 99 s each on one H100.", "searches for saddles and their ends with a learned potential, and not DFT, 6 runs (101 atoms): 52 to 123 s each on one shared H100.", "a search for paths on the learned potential PET-MAD-S 1.6 (101 atoms): 2,742 s on 4 vCPUs (AMD EPYC).", "searches for lower electronic states, and single points in r²SCAN, PBEsol and RPBE, in our DFT code, 6 runs (101 atoms): 110 to 137 s each on one H100.", "r²SCAN relaxation of an element's crystal in our DFT code (2 atoms): 18 s on 8 vCPUs (AMD EPYC).", "PBEsol relaxation of an element's crystal in our DFT code (2 atoms): 12 s on 8 vCPUs (AMD EPYC).", "RPBE relaxation of an element's crystal in our DFT code (2 atoms): 16 s on 8 vCPUs (AMD EPYC).", "searches for lower electronic states, and single points in r²SCAN, PBEsol and RPBE, in our DFT code, 3 runs (100 atoms): 40 to 52 s each on one H200."]}